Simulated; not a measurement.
{"material": "amorphous Y₀.₉Ga₀.₁O₁.₅ on 4H-SiC", "family": "amorphous insulators on GaN and silicon carbide", "design": {"channel": "4H-SiC", "host": "Y", "guest": "Ga", "share": 0.1, "nitrogen": 0}, "what": "one periodic stack of amorphous Y₀.₉Ga₀.₁O₁.₅ and 4H-SiC(0001), with two interfaces", "formula": "Ga4Y34C120H24O69Si120", "method": "Quenched from the melt with the learned potential PET-MAD, and partly relaxed in r²SCAN with the channel's inner planes held. The barriers use this stack's line-up, HSE06 edges for the channel, and dielectric-dependent PBE0 edges for the vibrating glass. The channel is two mirrored halves, whose backs are capped with hydrogen and face each other across a gap.", "check_against_measurements": {"summary": "Barriers for holes were compared with 18 photoemission values from three groups, mostly of simple oxides on GaN. A change of insulator within one group's values was 0.63 eV off, against 1.03 eV for predicting no change, but among the metal oxides alone it was hardly better than predicting no change. Barriers for electrons failed the same check (1.6 eV off, no better than no change), and oxynitrides, the interface's own dipole and the other properties are unchecked.", "properties": {"barrier for holes": {"bar": "missed, with an error in a change of 0.63 eV, where 0.5 was allowed and predicting no change gives 1.03", "least_change_taken_as_resolved": "0.65 eV"}}, "failed": {"barrier for electrons": "an error in a change of 1.63 eV, against a bar of 0.50 and 1.60 for predicting no change"}}, "known_limit": "Against 12 measured cases on GaN and SiC, ten of this method's conduction edges were within about 0.8 eV, as often high as low. MgO's was about 3 eV too low, and that of an oxide of Al and Ti 1.5 eV too high. So a change in the barrier for electrons between insulators was no better than predicting none.", "caveats": ["By our own rule, a cell is partly crystallised if its cations' strongest Bragg peak is over half a perfect crystal's. Glassy ones have 0.15 to 0.4 of it, and some lie between.", "The hybrid's gaps of these glasses can miss those of real films by about 2 eV either way. Silica's is 9.9 eV against a measured 8.9 (Afanas'ev and Stesmans, 2000), and MgO's barriers on GaN are 2.3 eV for holes and 0.1 for electrons, against a measured 1.2 and 2.8 (Supardan and colleagues, 2019)."], "quench_ps": 13.8, "partly_crystallised": false, "strongest_bragg_peak_of_the_cations": 0.481, "barriers_ev": {"electrons": 0.262, "holes": 2.276}, "r2scan_gap_at_one_k_point_ev": 1.383, "largest_force_left_ev_angstrom": 0.55, "structure_from_learned_potential": {"lattice_angstrom": [[9.228, 5.328, 0.0], [-9.228, 5.328, 0.0], [0.0, 0.0, 45.208]], "sites_fractional": [["Si", 0.0049, 0.5057, 0.6084], ["Si", 0.1727, 0.8344, 0.6069], ["Si", 0.0012, 0.0089, 0.6053], ["Si", 0.1643, 0.3375, 0.6062], ["Si", 0.3344, 0.6691, 0.6053], ["Si", 0.3297, 0.1691, 0.6067], ["Si", 0.4942, 0.5017, 0.6069], ["Si", 0.67, 0.8401, 0.6068], ["Si", 0.502, 0.0084, 0.6053], ["Si", 0.6656, 0.3389, 0.6083], ["Si", 0.8388, 0.6747, 0.6087], ["Si", 0.8351, 0.1775, 0.6057], ["C", 0.168, 0.6683, 0.5923], ["C", 0.334, 0.004, 0.5924], ["C", 0.1671, 0.172, 0.5917], ["C", 0.332, 0.5031, 0.5918], ["C", 0.5025, 0.8387, 0.5927], ["C", 0.4991, 0.3364, 0.5933], ["C", 0.6679, 0.6707, 0.5941], ["C", 0.8328, 0.006, 0.5924], ["C", 0.667, 0.1742, 0.5923], ["C", 0.8356, 0.5049, 0.5946], ["C", 0.0045, 0.8393, 0.5935], ["C", 0.0008, 0.3403, 0.5919], ["Si", 0.1663, 0.6663, 0.5506], ["Si", 0.3331, 0.0006, 0.5506], ["Si", 0.1669, 0.1676, 0.5504], ["Si", 0.3329, 0.5002, 0.5504], ["Si", 0.5006, 0.8341, 0.5505], ["Si", 0.5, 0.3338, 0.5511], ["Si", 0.667, 0.6673, 0.5513], ["Si", 0.8329, 0.0008, 0.5505], ["Si", 0.6666, 0.1684, 0.5505], ["Si", 0.8337, 0.5007, 0.5516], ["Si", 0.0008, 0.834, 0.5511], ["Si", 0.0002, 0.335, 0.5506], ["C", 0.1667, 0.5, 0.5367], ["C", 0.3333, 0.8333, 0.5367], ["C", 0.1667, 1.0, 0.5367], ["C", 0.3333, 0.3333, 0.5367], ["C", 0.5, 0.6667, 0.5367], ["C", 0.5, 0.1667, 0.5367], ["C", 0.6667, 0.5, 0.5367], ["C", 0.8333, 0.8333, 0.5367], ["C", 0.6667, 1.0, 0.5367], ["C", 0.8333, 0.3333, 0.5367], ["C", 0.0, 0.6667, 0.5367], ["C", 0.0, 0.1667, 0.5367], ["Si", 0.1667, 0.5, 0.4948], ["Si", 0.3333, 0.8333, 0.4948], ["Si", 0.1667, 1.0, 0.4948], ["Si", 0.3333, 0.3333, 0.4948], ["Si", 0.5, 0.6667, 0.4948], ["Si", 0.5, 0.1667, 0.4948], ["Si", 0.6667, 0.5, 0.4948], ["Si", 0.8333, 0.8333, 0.4948], ["Si", 0.6667, 1.0, 0.4948], ["Si", 0.8333, 0.3333, 0.4948], ["Si", 0.0, 0.6667, 0.4948], ["Si", 0.0, 0.1667, 0.4948], ["C", 0.1667, 0.6667, 0.4808], ["C", 0.3333, 0.0, 0.4808], ["C", 0.1667, 0.1667, 0.4808], ["C", 0.3333, 0.5, 0.4808], ["C", 0.5, 0.8333, 0.4808], ["C", 0.5, 0.3333, 0.4808], ["C", 0.6667, 0.6667, 0.4808], ["C", 0.8333, 0.0, 0.4808], ["C", 0.6667, 0.1667, 0.4808], ["C", 0.8333, 0.5, 0.4808], ["C", 0.0, 0.8333, 0.4808], ["C", 0.0, 0.3333, 0.4808], ["Si", 0.1667, 0.6667, 0.4391], ["Si", 0.3333, 0.0, 0.4391], ["Si", 0.1667, 0.1667, 0.4391], ["Si", 0.3333, 0.5, 0.4391], ["Si", 0.5, 0.8333, 0.4391], ["Si", 0.5, 0.3333, 0.4391], ["Si", 0.6667, 0.6667, 0.4391], ["Si", 0.8333, 0.0, 0.4391], ["Si", 0.6667, 0.1667, 0.4391], ["Si", 0.8333, 0.5, 0.4391], ["Si", 0.0, 0.8333, 0.4391], ["Si", 0.0, 0.3333, 0.4391], ["C", 1.0, 0.5, 0.4253], ["C", 0.1667, 0.8333, 0.4253], ["C", 0.0, 0.0, 0.4253], ["C", 0.1667, 0.3333, 0.4253], ["C", 0.3333, 0.6667, 0.4253], ["C", 0.3333, 0.1667, 0.4253], ["C", 0.5, 0.5, 0.4253], ["C", 0.6667, 0.8333, 0.4253], ["C", 0.5, 1.0, 0.4253], ["C", 0.6667, 0.3333, 0.4253], ["C", 0.8333, 0.6667, 0.4253], ["C", 0.8333, 0.1667, 0.4253], ["Si", 1.0, 0.5, 0.3834], ["Si", 0.1667, 0.8333, 0.3834], ["Si", 0.0, 0.0, 0.3834], ["Si", 0.1667, 0.3333, 0.3834], ["Si", 0.3333, 0.6667, 0.3834], ["Si", 0.3333, 0.1667, 0.3834], ["Si", 0.5, 0.5, 0.3834], ["Si", 0.6667, 0.8333, 0.3834], ["Si", 0.5, 1.0, 0.3834], ["Si", 0.6667, 0.3333, 0.3834], ["Si", 0.8333, 0.6667, 0.3834], ["Si", 0.8333, 0.1667, 0.3834], ["C", 0.1667, 0.6667, 0.3694], ["C", 0.3333, 0.0, 0.3694], ["C", 0.1667, 0.1667, 0.3694], ["C", 0.3333, 0.5, 0.3694], ["C", 0.5, 0.8333, 0.3694], ["C", 0.5, 0.3333, 0.3694], ["C", 0.6667, 0.6667, 0.3694], ["C", 0.8333, 0.0, 0.3694], ["C", 0.6667, 0.1667, 0.3694], ["C", 0.8333, 0.5, 0.3694], ["C", 0.0, 0.8333, 0.3694], ["C", 0.0, 0.3333, 0.3694], ["H", 0.1667, 0.6667, 0.3458], ["H", 0.3333, 0.0, 0.3458], ["H", 0.1667, 0.1667, 0.3458], ["H", 0.3333, 0.5, 0.3458], ["H", 0.5, 0.8333, 0.3458], ["H", 0.5, 0.3333, 0.3458], ["H", 0.6667, 0.6667, 0.3458], ["H", 0.8333, 0.0, 0.3458], ["H", 0.6667, 0.1667, 0.3458], ["H", 0.8333, 0.5, 0.3458], ["H", 0.0, 0.8333, 0.3458], ["H", 0.0, 0.3333, 0.3458], ["Si", 0.0026, 0.4976, 0.0003], ["Si", 0.1679, 0.831, 0.9989], ["Si", 0.9964, 0.0006, 0.9989], ["Si", 0.1666, 0.3337, 1.0], ["Si", 0.3351, 0.6694, 0.9988], ["Si", 0.328, 0.1629, 0.9984], ["Si", 0.5042, 0.5027, 0.9986], ["Si", 0.6648, 0.8348, 0.9983], ["Si", 0.5012, 0.0074, 0.9992], ["Si", 0.6691, 0.3348, 0.0038], ["Si", 0.8383, 0.6676, 0.0011], ["Si", 0.8322, 0.1673, 0.9998], ["C", 0.1681, 0.6663, 0.0138], ["C", 0.332, 0.0005, 0.0136], ["C", 0.1653, 0.1663, 0.0135], ["C", 0.3363, 0.5018, 0.013], ["C", 0.5001, 0.8372, 0.0131], ["C", 0.4977, 0.3324, 0.0128], ["C", 0.6685, 0.668, 0.0133], ["C", 0.831, 0.9993, 0.0137], ["C", 0.6674, 0.1683, 0.0148], ["C", 0.836, 0.5005, 0.0149], ["C", 0.003, 0.8363, 0.0137], ["C", 0.0007, 0.3319, 0.0146], ["Si", 0.1674, 0.6669, 0.0553], ["Si", 0.3326, 0.9998, 0.0552], ["Si", 0.1661, 0.1661, 0.0552], ["Si", 0.334, 0.5007, 0.0551], ["Si", 0.4999, 0.8341, 0.0549], ["Si", 0.4992, 0.333, 0.0555], ["Si", 0.6667, 0.6673, 0.0552], ["Si", 0.8329, 0.9996, 0.0552], ["Si", 0.6668, 0.1666, 0.0562], ["Si", 0.8339, 0.4999, 0.0564], ["Si", 0.0009, 0.8345, 0.0553], ["Si", 0.0004, 0.3329, 0.0557], ["C", 0.1667, 0.5, 0.0695], ["C", 0.3333, 0.8333, 0.0695], ["C", 0.1667, 1.0, 0.0695], ["C", 0.3333, 0.3333, 0.0695], ["C", 0.5, 0.6667, 0.0695], ["C", 0.5, 0.1667, 0.0695], ["C", 0.6667, 0.5, 0.0695], ["C", 0.8333, 0.8333, 0.0695], ["C", 0.6667, 1.0, 0.0695], ["C", 0.8333, 0.3333, 0.0695], ["C", 0.0, 0.6667, 0.0695], ["C", 0.0, 0.1667, 0.0695], ["Si", 0.1667, 0.5, 0.1114], ["Si", 0.3333, 0.8333, 0.1114], ["Si", 0.1667, 1.0, 0.1114], ["Si", 0.3333, 0.3333, 0.1114], ["Si", 0.5, 0.6667, 0.1114], ["Si", 0.5, 0.1667, 0.1114], ["Si", 0.6667, 0.5, 0.1114], ["Si", 0.8333, 0.8333, 0.1114], ["Si", 0.6667, 1.0, 0.1114], ["Si", 0.8333, 0.3333, 0.1114], ["Si", 0.0, 0.6667, 0.1114], ["Si", 0.0, 0.1667, 0.1114], ["C", 0.1667, 0.6667, 0.1253], ["C", 0.3333, 0.0, 0.1253], ["C", 0.1667, 0.1667, 0.1253], ["C", 0.3333, 0.5, 0.1253], ["C", 0.5, 0.8333, 0.1253], ["C", 0.5, 0.3333, 0.1253], ["C", 0.6667, 0.6667, 0.1253], ["C", 0.8333, 0.0, 0.1253], ["C", 0.6667, 0.1667, 0.1253], ["C", 0.8333, 0.5, 0.1253], ["C", 0.0, 0.8333, 0.1253], ["C", 0.0, 0.3333, 0.1253], ["Si", 0.1667, 0.6667, 0.1671], ["Si", 0.3333, 0.0, 0.1671], ["Si", 0.1667, 0.1667, 0.1671], ["Si", 0.3333, 0.5, 0.1671], ["Si", 0.5, 0.8333, 0.1671], ["Si", 0.5, 0.3333, 0.1671], ["Si", 0.6667, 0.6667, 0.1671], ["Si", 0.8333, 0.0, 0.1671], ["Si", 0.6667, 0.1667, 0.1671], ["Si", 0.8333, 0.5, 0.1671], ["Si", 0.0, 0.8333, 0.1671], ["Si", 0.0, 0.3333, 0.1671], ["C", 1.0, 0.5, 0.1809], ["C", 0.1667, 0.8333, 0.1809], ["C", 0.0, 0.0, 0.1809], ["C", 0.1667, 0.3333, 0.1809], ["C", 0.3333, 0.6667, 0.1809], ["C", 0.3333, 0.1667, 0.1809], ["C", 0.5, 0.5, 0.1809], ["C", 0.6667, 0.8333, 0.1809], ["C", 0.5, 1.0, 0.1809], ["C", 0.6667, 0.3333, 0.1809], ["C", 0.8333, 0.6667, 0.1809], ["C", 0.8333, 0.1667, 0.1809], ["Si", 1.0, 0.5, 0.2228], ["Si", 0.1667, 0.8333, 0.2228], ["Si", 0.0, 0.0, 0.2228], ["Si", 0.1667, 0.3333, 0.2228], ["Si", 0.3333, 0.6667, 0.2228], ["Si", 0.3333, 0.1667, 0.2228], ["Si", 0.5, 0.5, 0.2228], ["Si", 0.6667, 0.8333, 0.2228], ["Si", 0.5, 1.0, 0.2228], ["Si", 0.6667, 0.3333, 0.2228], ["Si", 0.8333, 0.6667, 0.2228], ["Si", 0.8333, 0.1667, 0.2228], ["C", 0.1667, 0.6667, 0.2367], ["C", 0.3333, 0.0, 0.2367], ["C", 0.1667, 0.1667, 0.2367], ["C", 0.3333, 0.5, 0.2367], ["C", 0.5, 0.8333, 0.2367], ["C", 0.5, 0.3333, 0.2367], ["C", 0.6667, 0.6667, 0.2367], ["C", 0.8333, 0.0, 0.2367], ["C", 0.6667, 0.1667, 0.2367], ["C", 0.8333, 0.5, 0.2367], ["C", 0.0, 0.8333, 0.2367], ["C", 0.0, 0.3333, 0.2367], ["H", 0.1667, 0.6667, 0.2604], ["H", 0.3333, 0.0, 0.2604], ["H", 0.1667, 0.1667, 0.2604], ["H", 0.3333, 0.5, 0.2604], ["H", 0.5, 0.8333, 0.2604], ["H", 0.5, 0.3333, 0.2604], ["H", 0.6667, 0.6667, 0.2604], ["H", 0.8333, 0.0, 0.2604], ["H", 0.6667, 0.1667, 0.2604], ["H", 0.8333, 0.5, 0.2604], ["H", 0.0, 0.8333, 0.2604], ["H", 0.0, 0.3333, 0.2604], ["O", 0.426, 0.8172, 0.8289], ["O", 0.6948, 0.7194, 0.8853], ["O", 0.0312, 0.0668, 0.9003], ["O", 0.8968, 0.3509, 0.8435], ["Y", 0.1946, 0.6532, 0.6807], ["Ga", 0.5995, 0.989, 0.8232], ["O", 0.9931, 0.0053, 0.9627], ["Y", 0.9395, 0.0351, 0.741], ["Y", 0.107, 0.4725, 0.8726], ["O", 0.8438, 0.6076, 0.7664], ["O", 0.532, 0.6016, 0.8322], ["Y", 0.8426, 0.3668, 0.6759], ["O", 0.3379, 0.6566, 0.8965], ["O", 0.628, 0.628, 0.7217], ["O", 0.5198, 0.4168, 0.7817], ["O", 0.8376, 0.1942, 0.6414], ["O", 0.9118, 0.2198, 0.7586], ["O", 0.6755, 0.1165, 0.7941], ["Y", 0.4201, 0.8669, 0.9304], ["O", 0.6611, 0.3373, 0.6453], ["Y", 0.2754, 0.9656, 0.7381], ["O", 0.511, 0.499, 0.962], ["O", 0.0073, 0.4891, 0.7239], ["Y", 0.6517, 0.5742, 0.6733], ["O", 0.3146, 0.5473, 0.7723], ["O", 0.1193, 0.6691, 0.8411], ["O", 0.345, 0.681, 0.6419], ["O", 0.9158, 0.365, 0.9045], ["O", 0.6991, 0.9103, 0.747], ["Y", 0.5289, 0.3021, 0.9356], ["O", 0.4362, 0.8279, 0.6952], ["Ga", 0.8939, 0.4644, 0.7576], ["O", 0.7477, 0.1568, 0.6976], ["O", 0.0509, 0.9184, 0.7558], ["Ga", 0.9387, 0.5269, 0.826], ["O", 0.0183, 0.5134, 0.6453], ["O", 0.1158, 0.7826, 0.705], ["O", 0.4931, 0.1448, 0.7275], ["O", 0.8259, 0.1687, 0.9647], ["O", 0.3021, 0.9509, 0.9044], ["Y", 0.8595, 0.0562, 0.6733], ["Y", 0.1281, 0.3899, 0.7396], ["Y", 0.9276, 0.2227, 0.8077], ["O", 0.7768, 0.4996, 0.702], ["O", 0.8531, 0.6628, 0.9657], ["Y", 0.4813, 0.7157, 0.7324], ["O", 0.7642, 0.5169, 0.8319], ["O", 0.7652, 0.0206, 0.8434], ["O", 0.9005, 0.8967, 0.6996], ["O", 0.3274, 0.0406, 0.79], ["O", 0.1853, 0.8243, 0.6428], ["O", 0.711, 0.5091, 0.9188], ["Y", 0.2321, 0.2347, 0.8733], ["O", 0.8465, 0.6868, 0.6448], ["O", 0.4172, 0.3791, 0.904], ["Y", 0.5345, 0.2296, 0.8036], ["O", 0.1569, 0.0064, 0.8515], ["Y", 0.7414, 0.7213, 0.9335], ["Y", 0.2698, 0.3155, 0.6774], ["O", 0.3161, 0.1593, 0.6428], ["Y", 0.332, 0.4966, 0.9326], ["Y", 0.985, 0.2053, 0.9327], ["O", 0.4761, 0.4962, 0.6426], ["Y", 0.5857, 0.4007, 0.7356], ["Y", 0.0911, 0.9234, 0.6695], ["Y", 0.531, 0.7588, 0.8671], ["Y", 0.4712, 0.157, 0.6773], ["O", 0.1611, 0.3556, 0.9033], ["O", 0.2528, 0.082, 0.6977], ["Y", 0.6683, 0.1043, 0.7439], ["O", 0.484, 0.36, 0.6921], ["O", 0.964, 0.7769, 0.9082], ["Y", 0.3455, 0.4131, 0.8081], ["O", 0.1154, 0.1984, 0.7884], ["O", 0.5042, 0.0102, 0.6422], ["O", 0.9996, 0.491, 0.9651], ["O", 0.3407, 0.6717, 0.9626], ["O", 0.5075, 0.0313, 0.9638], ["O", 0.6682, 0.8525, 0.6449], ["O", 0.173, 0.8275, 0.9629], ["Y", 0.1376, 0.9654, 0.9323], ["O", 0.5306, 0.0968, 0.8439], ["Y", 0.2613, 0.6971, 0.7932], ["Y", 0.3077, 0.9272, 0.8582], ["Y", 0.6024, 0.4612, 0.8713], ["Y", 0.7171, 0.1791, 0.8782], ["Y", 0.92, 0.8835, 0.8684], ["O", 0.0603, 0.208, 0.7066], ["Y", 0.9294, 0.5635, 0.929], ["O", 0.5884, 0.9513, 0.8961], ["O", 0.1661, 0.3351, 0.9637], ["O", 0.4174, 0.2986, 0.8399], ["Y", 0.717, 0.6465, 0.801], ["O", 0.0178, 0.4955, 0.7903], ["O", 0.7084, 0.3214, 0.7624], ["Ga", 0.4998, 0.8478, 0.6577], ["O", 0.9956, 0.0207, 0.6413], ["O", 0.6573, 0.8249, 0.9625], ["O", 0.1578, 0.3376, 0.6416], ["O", 0.3607, 0.8244, 0.7558], ["Y", 0.9012, 0.7178, 0.7244], ["O", 0.1647, 0.3528, 0.8417], ["O", 0.8939, 0.8429, 0.8196], ["Y", 0.1128, 0.002, 0.8017], ["O", 0.3232, 0.1613, 0.9621], ["O", 0.5874, 0.2615, 0.893], ["O", 0.2858, 0.5192, 0.7049]]}, "structure_after_r2scan": {"lattice_angstrom": [[9.228, 5.328, 0.0], [-9.228, 5.328, 0.0], [0.0, 0.0, 45.208]], "sites_fractional": [["Si", 0.0017, 0.5, 0.6075], ["Si", 0.1729, 0.8299, 0.6062], ["Si", 0.002, 0.0051, 0.6061], ["Si", 0.1645, 0.3354, 0.606], ["Si", 0.3328, 0.664, 0.6041], ["Si", 0.3309, 0.165, 0.6063], ["Si", 0.4927, 0.4964, 0.6063], ["Si", 0.6678, 0.8347, 0.6061], ["Si", 0.5009, 0.0032, 0.6047], ["Si", 0.6647, 0.3339, 0.6078], ["Si", 0.8354, 0.6684, 0.6084], ["Si", 0.8355, 0.1707, 0.6058], ["C", 0.1661, 0.6635, 0.5917], ["C", 0.3337, 0.0001, 0.5919], ["C", 0.1671, 0.1688, 0.5921], ["C", 0.3318, 0.4993, 0.5912], ["C", 0.5013, 0.8346, 0.5921], ["C", 0.4991, 0.3325, 0.5928], ["C", 0.6662, 0.6662, 0.5939], ["C", 0.8333, 0.0009, 0.5925], ["C", 0.6675, 0.1696, 0.5926], ["C", 0.8336, 0.5008, 0.5941], ["C", 0.0033, 0.8351, 0.594], ["C", 0.9994, 0.3353, 0.5918], ["Si", 0.1659, 0.6653, 0.5503], ["Si", 0.3331, 0.0001, 0.5504], ["Si", 0.1668, 0.1671, 0.5506], ["Si", 0.3327, 0.4994, 0.5501], ["Si", 0.5004, 0.8335, 0.5502], ["Si", 0.4999, 0.333, 0.5509], ["Si", 0.6667, 0.6664, 0.5512], ["Si", 0.8333, 0.0001, 0.5506], ["Si", 0.6669, 0.1678, 0.5506], ["Si", 0.8333, 0.4999, 0.5514], ["Si", 0.0006, 0.8335, 0.5513], ["Si", 0.9999, 0.334, 0.5505], ["C", 0.1667, 0.5, 0.5367], ["C", 0.3333, 0.8333, 0.5367], ["C", 0.1667, 1.0, 0.5367], ["C", 0.3333, 0.3333, 0.5367], ["C", 0.5, 0.6667, 0.5367], ["C", 0.5, 0.1667, 0.5367], ["C", 0.6667, 0.5, 0.5367], ["C", 0.8333, 0.8333, 0.5367], ["C", 0.6667, 1.0, 0.5367], ["C", 0.8333, 0.3333, 0.5367], ["C", 0.0, 0.6667, 0.5367], ["C", 0.0, 0.1667, 0.5367], ["Si", 0.1667, 0.5, 0.4948], ["Si", 0.3333, 0.8333, 0.4948], ["Si", 0.1667, 1.0, 0.4948], ["Si", 0.3333, 0.3333, 0.4948], ["Si", 0.5, 0.6667, 0.4948], ["Si", 0.5, 0.1667, 0.4948], ["Si", 0.6667, 0.5, 0.4948], ["Si", 0.8333, 0.8333, 0.4948], ["Si", 0.6667, 1.0, 0.4948], ["Si", 0.8333, 0.3333, 0.4948], ["Si", 0.0, 0.6667, 0.4948], ["Si", 0.0, 0.1667, 0.4948], ["C", 0.1667, 0.6667, 0.4808], ["C", 0.3333, 0.0, 0.4808], ["C", 0.1667, 0.1667, 0.4808], ["C", 0.3333, 0.5, 0.4808], ["C", 0.5, 0.8333, 0.4808], ["C", 0.5, 0.3333, 0.4808], ["C", 0.6667, 0.6667, 0.4808], ["C", 0.8333, 0.0, 0.4808], ["C", 0.6667, 0.1667, 0.4808], ["C", 0.8333, 0.5, 0.4808], ["C", 0.0, 0.8333, 0.4808], ["C", 0.0, 0.3333, 0.4808], ["Si", 0.1667, 0.6667, 0.4391], ["Si", 0.3333, 0.0, 0.4391], ["Si", 0.1667, 0.1667, 0.4391], ["Si", 0.3333, 0.5, 0.4391], ["Si", 0.5, 0.8333, 0.4391], ["Si", 0.5, 0.3333, 0.4391], ["Si", 0.6667, 0.6667, 0.4391], ["Si", 0.8333, 0.0, 0.4391], ["Si", 0.6667, 0.1667, 0.4391], ["Si", 0.8333, 0.5, 0.4391], ["Si", 0.0, 0.8333, 0.4391], ["Si", 0.0, 0.3333, 0.4391], ["C", 1.0, 0.5, 0.4253], ["C", 0.1667, 0.8333, 0.4253], ["C", 0.0, 0.0, 0.4253], ["C", 0.1667, 0.3333, 0.4253], ["C", 0.3333, 0.6667, 0.4253], ["C", 0.3333, 0.1667, 0.4253], ["C", 0.5, 0.5, 0.4253], ["C", 0.6667, 0.8333, 0.4253], ["C", 0.5, 1.0, 0.4253], ["C", 0.6667, 0.3333, 0.4253], ["C", 0.8333, 0.6667, 0.4253], ["C", 0.8333, 0.1667, 0.4253], ["Si", 1.0, 0.5, 0.3834], ["Si", 0.1667, 0.8333, 0.3834], ["Si", 0.0, 0.0, 0.3834], ["Si", 0.1667, 0.3333, 0.3834], ["Si", 0.3333, 0.6667, 0.3834], ["Si", 0.3333, 0.1667, 0.3834], ["Si", 0.5, 0.5, 0.3834], ["Si", 0.6667, 0.8333, 0.3834], ["Si", 0.5, 1.0, 0.3834], ["Si", 0.6667, 0.3333, 0.3834], ["Si", 0.8333, 0.6667, 0.3834], ["Si", 0.8333, 0.1667, 0.3834], ["C", 0.1667, 0.6667, 0.3694], ["C", 0.3333, 0.0, 0.3694], ["C", 0.1667, 0.1667, 0.3694], ["C", 0.3333, 0.5, 0.3694], ["C", 0.5, 0.8333, 0.3694], ["C", 0.5, 0.3333, 0.3694], ["C", 0.6667, 0.6667, 0.3694], ["C", 0.8333, 0.0, 0.3694], ["C", 0.6667, 0.1667, 0.3694], ["C", 0.8333, 0.5, 0.3694], ["C", 0.0, 0.8333, 0.3694], ["C", 0.0, 0.3333, 0.3694], ["H", 0.1667, 0.6667, 0.3458], ["H", 0.3333, 0.0, 0.3458], ["H", 0.1667, 0.1667, 0.3458], ["H", 0.3333, 0.5, 0.3458], ["H", 0.5, 0.8333, 0.3458], ["H", 0.5, 0.3333, 0.3458], ["H", 0.6667, 0.6667, 0.3458], ["H", 0.8333, 0.0, 0.3458], ["H", 0.6667, 0.1667, 0.3458], ["H", 0.8333, 0.5, 0.3458], ["H", 0.0, 0.8333, 0.3458], ["H", 0.0, 0.3333, 0.3458], ["Si", 0.0019, 0.4963, 0.9995], ["Si", 0.1689, 0.8289, 0.9996], ["Si", 0.9972, 0.0, 0.0004], ["Si", 0.1602, 0.3279, 0.0007], ["Si", 0.3319, 0.6621, 0.9985], ["Si", 0.3232, 0.16, 0.9997], ["Si", 0.4976, 0.4993, 0.9991], ["Si", 0.6663, 0.8317, 0.9968], ["Si", 0.4963, 0.0016, 0.998], ["Si", 0.6657, 0.333, 0.0079], ["Si", 0.8383, 0.6688, 0.9998], ["Si", 0.8293, 0.166, 0.0001], ["C", 0.1668, 0.6631, 0.0138], ["C", 0.3316, 0.9983, 0.0137], ["C", 0.163, 0.1646, 0.0149], ["C", 0.3312, 0.4967, 0.0134], ["C", 0.4992, 0.8337, 0.0115], ["C", 0.4961, 0.3309, 0.013], ["C", 0.6671, 0.665, 0.0126], ["C", 0.8293, 0.9979, 0.0134], ["C", 0.6624, 0.1644, 0.0142], ["C", 0.8345, 0.5, 0.0138], ["C", 0.0027, 0.8339, 0.0135], ["C", 0.9966, 0.3306, 0.0147], ["Si", 0.1674, 0.666, 0.0553], ["Si", 0.3325, 0.9989, 0.0553], ["Si", 0.1655, 0.1657, 0.0559], ["Si", 0.3329, 0.5, 0.0552], ["Si", 0.4996, 0.8334, 0.0543], ["Si", 0.4987, 0.3329, 0.0562], ["Si", 0.6667, 0.6671, 0.0549], ["Si", 0.8325, 0.9993, 0.0551], ["Si", 0.6656, 0.1653, 0.0564], ["Si", 0.8342, 0.5005, 0.0564], ["Si", 0.0007, 0.834, 0.0554], ["Si", 0.9999, 0.3328, 0.0557], ["C", 0.1667, 0.5, 0.0695], ["C", 0.3333, 0.8333, 0.0695], ["C", 0.1667, 1.0, 0.0695], ["C", 0.3333, 0.3333, 0.0695], ["C", 0.5, 0.6667, 0.0695], ["C", 0.5, 0.1667, 0.0695], ["C", 0.6667, 0.5, 0.0695], ["C", 0.8333, 0.8333, 0.0695], ["C", 0.6667, 1.0, 0.0695], ["C", 0.8333, 0.3333, 0.0695], ["C", 0.0, 0.6667, 0.0695], ["C", 0.0, 0.1667, 0.0695], ["Si", 0.1667, 0.5, 0.1114], ["Si", 0.3333, 0.8333, 0.1114], ["Si", 0.1667, 1.0, 0.1114], ["Si", 0.3333, 0.3333, 0.1114], ["Si", 0.5, 0.6667, 0.1114], ["Si", 0.5, 0.1667, 0.1114], ["Si", 0.6667, 0.5, 0.1114], ["Si", 0.8333, 0.8333, 0.1114], ["Si", 0.6667, 1.0, 0.1114], ["Si", 0.8333, 0.3333, 0.1114], ["Si", 0.0, 0.6667, 0.1114], ["Si", 0.0, 0.1667, 0.1114], ["C", 0.1667, 0.6667, 0.1253], ["C", 0.3333, 0.0, 0.1253], ["C", 0.1667, 0.1667, 0.1253], ["C", 0.3333, 0.5, 0.1253], ["C", 0.5, 0.8333, 0.1253], ["C", 0.5, 0.3333, 0.1253], ["C", 0.6667, 0.6667, 0.1253], ["C", 0.8333, 0.0, 0.1253], ["C", 0.6667, 0.1667, 0.1253], ["C", 0.8333, 0.5, 0.1253], ["C", 0.0, 0.8333, 0.1253], ["C", 0.0, 0.3333, 0.1253], ["Si", 0.1667, 0.6667, 0.1671], ["Si", 0.3333, 0.0, 0.1671], ["Si", 0.1667, 0.1667, 0.1671], ["Si", 0.3333, 0.5, 0.1671], ["Si", 0.5, 0.8333, 0.1671], ["Si", 0.5, 0.3333, 0.1671], ["Si", 0.6667, 0.6667, 0.1671], ["Si", 0.8333, 0.0, 0.1671], ["Si", 0.6667, 0.1667, 0.1671], ["Si", 0.8333, 0.5, 0.1671], ["Si", 0.0, 0.8333, 0.1671], ["Si", 0.0, 0.3333, 0.1671], ["C", 1.0, 0.5, 0.1809], ["C", 0.1667, 0.8333, 0.1809], ["C", 0.0, 0.0, 0.1809], ["C", 0.1667, 0.3333, 0.1809], ["C", 0.3333, 0.6667, 0.1809], ["C", 0.3333, 0.1667, 0.1809], ["C", 0.5, 0.5, 0.1809], ["C", 0.6667, 0.8333, 0.1809], ["C", 0.5, 1.0, 0.1809], ["C", 0.6667, 0.3333, 0.1809], ["C", 0.8333, 0.6667, 0.1809], ["C", 0.8333, 0.1667, 0.1809], ["Si", 1.0, 0.5, 0.2228], ["Si", 0.1667, 0.8333, 0.2228], ["Si", 0.0, 0.0, 0.2228], ["Si", 0.1667, 0.3333, 0.2228], ["Si", 0.3333, 0.6667, 0.2228], ["Si", 0.3333, 0.1667, 0.2228], ["Si", 0.5, 0.5, 0.2228], ["Si", 0.6667, 0.8333, 0.2228], ["Si", 0.5, 1.0, 0.2228], ["Si", 0.6667, 0.3333, 0.2228], ["Si", 0.8333, 0.6667, 0.2228], ["Si", 0.8333, 0.1667, 0.2228], ["C", 0.1667, 0.6667, 0.2367], ["C", 0.3333, 0.0, 0.2367], ["C", 0.1667, 0.1667, 0.2367], ["C", 0.3333, 0.5, 0.2367], ["C", 0.5, 0.8333, 0.2367], ["C", 0.5, 0.3333, 0.2367], ["C", 0.6667, 0.6667, 0.2367], ["C", 0.8333, 0.0, 0.2367], ["C", 0.6667, 0.1667, 0.2367], ["C", 0.8333, 0.5, 0.2367], ["C", 0.0, 0.8333, 0.2367], ["C", 0.0, 0.3333, 0.2367], ["H", 0.1667, 0.6667, 0.2604], ["H", 0.3333, 0.0, 0.2604], ["H", 0.1667, 0.1667, 0.2604], ["H", 0.3333, 0.5, 0.2604], ["H", 0.5, 0.8333, 0.2604], ["H", 0.5, 0.3333, 0.2604], ["H", 0.6667, 0.6667, 0.2604], ["H", 0.8333, 0.0, 0.2604], ["H", 0.6667, 0.1667, 0.2604], ["H", 0.8333, 0.5, 0.2604], ["H", 0.0, 0.8333, 0.2604], ["H", 0.0, 0.3333, 0.2604], ["O", 0.4226, 0.758, 0.8245], ["O", 0.6393, 0.6511, 0.8881], ["O", 0.9737, 0.0, 0.9013], ["O", 0.8676, 0.2844, 0.8419], ["Y", 0.1874, 0.6251, 0.6784], ["Ga", 0.5966, 0.9281, 0.822], ["O", 0.9943, 0.0037, 0.9643], ["Y", 0.9399, 0.0028, 0.7406], ["Y", 0.0799, 0.4194, 0.8722], ["O", 0.8039, 0.548, 0.7648], ["O", 0.4951, 0.5228, 0.8346], ["Y", 0.8366, 0.3403, 0.6749], ["O", 0.2916, 0.5966, 0.8971], ["O", 0.6128, 0.5874, 0.7209], ["O", 0.4888, 0.3546, 0.782], ["O", 0.8399, 0.178, 0.6418], ["O", 0.907, 0.1886, 0.7542], ["O", 0.6936, 0.0387, 0.7916], ["Y", 0.3616, 0.8305, 0.9328], ["O", 0.6612, 0.333, 0.645], ["Y", 0.2532, 0.9086, 0.737], ["O", 0.4931, 0.4944, 0.9628], ["O", 0.9837, 0.4446, 0.7221], ["Y", 0.6389, 0.5262, 0.6724], ["O", 0.2728, 0.4757, 0.7758], ["O", 0.0907, 0.593, 0.8392], ["O", 0.3425, 0.6709, 0.6406], ["O", 0.8803, 0.3107, 0.9025], ["O", 0.6934, 0.8816, 0.738], ["Y", 0.4688, 0.2027, 0.9309], ["O", 0.4251, 0.8105, 0.694], ["Ga", 0.8709, 0.4164, 0.7559], ["O", 0.7199, 0.1251, 0.6949], ["O", 0.0292, 0.8621, 0.7555], ["Ga", 0.9074, 0.4631, 0.8258], ["O", 0.0084, 0.5016, 0.6444], ["O", 0.0876, 0.7338, 0.7033], ["O", 0.4722, 0.1009, 0.7302], ["O", 0.8126, 0.1685, 0.9649], ["O", 0.2768, 0.98, 0.9105], ["Y", 0.8427, 0.0246, 0.6739], ["Y", 0.1205, 0.363, 0.7366], ["Y", 0.926, 0.1946, 0.8024], ["O", 0.7558, 0.4528, 0.7031], ["O", 0.8592, 0.6722, 0.9637], ["Y", 0.4733, 0.6877, 0.7285], ["O", 0.7376, 0.4605, 0.8331], ["O", 0.7112, 0.9248, 0.8534], ["O", 0.8888, 0.8634, 0.6994], ["O", 0.2981, 0.9715, 0.7897], ["O", 0.1878, 0.8159, 0.642], ["O", 0.6609, 0.4231, 0.9258], ["Y", 0.1821, 0.1664, 0.876], ["O", 0.8376, 0.6735, 0.6448], ["O", 0.3803, 0.3206, 0.9027], ["Y", 0.5046, 0.1642, 0.7993], ["O", 0.1156, 0.948, 0.8531], ["Y", 0.6837, 0.6464, 0.9355], ["Y", 0.2535, 0.2775, 0.6746], ["O", 0.3216, 0.1537, 0.6424], ["Y", 0.3037, 0.452, 0.9322], ["Y", 0.9596, 0.1578, 0.9354], ["O", 0.4732, 0.4847, 0.642], ["Y", 0.5694, 0.3603, 0.7361], ["Y", 0.0634, 0.878, 0.6689], ["Y", 0.4867, 0.7064, 0.8679], ["Y", 0.4541, 0.1192, 0.6786], ["O", 0.1253, 0.2978, 0.9046], ["O", 0.2362, 0.0315, 0.6968], ["Y", 0.6613, 0.0676, 0.7414], ["O", 0.4624, 0.3202, 0.6931], ["O", 0.9198, 0.7022, 0.9053], ["Y", 0.3105, 0.342, 0.8088], ["O", 0.0854, 0.1263, 0.788], ["O", 0.5012, 0.0, 0.6415], ["O", 0.9987, 0.4929, 0.9641], ["O", 0.3326, 0.6525, 0.9621], ["O", 0.4942, 0.018, 0.9616], ["O", 0.663, 0.8449, 0.644], ["O", 0.1804, 0.8231, 0.9635], ["Y", 0.0625, 0.8898, 0.9337], ["O", 0.5448, 0.0605, 0.8368], ["Y", 0.2395, 0.6455, 0.7945], ["Y", 0.349, 0.9813, 0.8648], ["Y", 0.5575, 0.4011, 0.8699], ["Y", 0.7014, 0.1283, 0.8755], ["Y", 0.8704, 0.8201, 0.8681], ["O", 0.0516, 0.1758, 0.7049], ["Y", 0.8831, 0.4939, 0.927], ["O", 0.4838, 0.8998, 0.8904], ["O", 0.1445, 0.3165, 0.9647], ["O", 0.377, 0.21, 0.8406], ["Y", 0.6818, 0.5789, 0.8022], ["O", 0.9861, 0.4401, 0.7891], ["O", 0.6893, 0.2672, 0.7647], ["Ga", 0.4935, 0.8363, 0.6567], ["O", 0.9996, 0.0143, 0.6426], ["O", 0.6688, 0.8176, 0.961], ["O", 0.1605, 0.3417, 0.6414], ["O", 0.3269, 0.7537, 0.7533], ["Y", 0.8765, 0.678, 0.7248], ["O", 0.1348, 0.2912, 0.8421], ["O", 0.8546, 0.7808, 0.8191], ["Y", 0.0822, 0.9311, 0.8035], ["O", 0.3113, 0.1597, 0.9643], ["O", 0.5458, 0.1915, 0.8858], ["O", 0.2779, 0.4965, 0.7031]]}, "definitions": "The barrier for holes is the channel's valence edge less the insulator's, and that for electrons is the insulator's conduction edge less the channel's. By our own rule, the glass's valence edge passes over one filled level for every 20 anions, which in oxides usually puts it 0.2 to 0.7 eV under the highest, and with nitrogen can put it further. Its conduction edge passes over up to as many empty levels that are spread over fewer than ten atoms.", "run_times": ["r²SCAN and HSE06 on the channel's crystal (8 atoms): 8 s on 16 vCPUs (Intel Xeon).", "melt, quench and vibrations of the glass with PET-MAD, 6 runs (100 atoms): 735 to 2,559 s each on 4 vCPUs (AMD EPYC, Intel Xeon).", "r²SCAN relaxation of the glass in the DFT code, 6 runs (100 atoms): 115 to 402 s each on 16 vCPUs (AMD EPYC, Intel Xeon).", "levels of the glass in the DFT code, once with HSE06 and twice with dielectric-dependent PBE0, 6 runs (100 atoms): 218 to 368 s each on 16 vCPUs (AMD EPYC).", "melt and quench of the insulator on the channel with PET-MAD, 10 runs (275 atoms): 762 to 2,189 s each on 16 vCPUs (AMD EPYC, Intel Xeon).", "r²SCAN relaxation of the stack in the DFT code, 10 runs (371 atoms): 197 to 675 s each on 16 vCPUs (AMD EPYC, Intel Xeon)."]}